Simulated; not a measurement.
{"formula": "MgMnN2", "space_group": "R-3m", "property": "refractive index and optical absorption", "method": {"name": "r²SCAN by independent particles, moved to HSE06's gap, without excitons, local fields, phonons or spin–orbit coupling", "program": "dft", "known_error": "We have no test on magnets, and in our tests on 54 other crystals with direct gaps over 1.2 eV, it missed the refractive index measured below the gap by 3% on average."}, "notes": ["In a magnet one shift for all transitions is crude, and those within an ion's own shell, which colour many such crystals, are missing. Its magnetic order, with its orbitals, has less symmetry than the given structure, and so adds to any difference between polarisations. Domains, or warmth, would average that part out.", "The onsets share the error of HSE06's gap. In our tests on 44 magnetic insulators of 3d metals, HSE06 missed the measured gap, mostly an edge of absorption, by 0.7 eV on average, and was usually too wide.", "The remaining notes are on the crystal's structure and ground state.", "r²SCAN can choose the wrong magnetic order, or give one to a crystal that really has none."], "caution": "Some of these results are doubtful; see the notes after them.", "values": {"refractive_index_at_long_wavelengths": 3.16, "electronic_permittivity": 10.0, "refractive_index_at_589_nm": 3.83, "refractive_index_at_589_nm_by_polarisation": {"across c": 4.15, "along c": 3.08}, "birefringence_at_long_wavelengths": 0.544, "birefringence_at_589_nm": 1.107, "abbe_number": null, "onset_of_direct_absorption_at_1_per_μm_eV": 2.13, "onset_above_band_gap_eV": 0.16, "onset_of_direct_absorption_at_10_per_μm_eV": 2.47, "direct_absorption_at_589_nm_per_μm": 0.46, "efficiency_of_an_ideal_solar_cell_0.5_μm_thick_by_direct_absorption_percent": 18.9}, "structure": {"cell": {"a": 2.92, "c": 14.7}, "sites": [["Mg", "3a", 0, 0, 0], ["Mn", "3b", 0, 0, 0.5], ["N", "6c", 0, 0, 0.2413]], "relaxed_in": "r²SCAN", "starting_structure": "a calculated one from the Materials Project"}, "ground_state": {"method": "r²SCAN", "program": "dft", "energy_above_hull_meV_per_atom": 0, "magnetic_order": "antiferromagnetic"}, "notes_on_the_results": {"notes": ["Every transition is moved up by 0.73 eV, which makes the least direct gap 1.98 eV, as in HSE06. That is also its band gap.", "The transition across r²SCAN's least direct gap is forbidden or nearly so: its Kane energy 2|p|²/m is under 0.01 eV. The first transition at that point whose mean Kane energy is 1 eV or more lies 1.87 eV higher.", "Some polarisation reaches 1 per μm at 2.12 eV, and at 2.60 eV all of them do, a spread of 0.48 eV. By axis, it is first reached at 2.12 eV across c and 2.49 eV along c.", "Up to 9 eV, the mean ε₂, smoothed, has peaks of 13 at 2.9 eV, 14 at 4.0 eV and 14 at 4.7 eV.", "Light of 589 nm lies above the direct gap, so the index there is the real part of a complex one, which we haven't tested and which can change fast with the wavelength. The mean index rises by 0.7036 from 656 to 486 nm, for an Abbe number of 4.0, which doesn't count, since the crystal absorbs at or near those wavelengths.", "Sunlight (AM1.5G) offers 15.1 mA/cm² above the band gap of 1.98 eV, of which a film 500 nm thick on a mirror, with no reflection at its front, absorbs 12.3. With only the radiative loss of a perfect absorber with that gap, a film's efficiency would be 18.9%.", "The order of its spins splits polarisations that the given structure makes alike, so the spread of the onsets is unsure, and the birefringence may owe something to that order.", "The remaining notes are on the crystal's structure and ground state.", "A non-collinear magnetic order, of which none was calculated, is likely to be lower.", "In its magnetic order, a distortion strains the crystal by up to 0.2% and shifts atoms by up to 0.02 Å, which is averaged out in the structure that is given.", "Without a U, the gap in r²SCAN of a compound with moments on an open d shell can be several times too narrow."]}, "run_times": {"this_property": ["HSE06 single point with band energies (16 atoms, 48 k-points, bands at 5 k-points, spin-polarised): 33 s on 16 vCPUs (AMD EPYC).", "r²SCAN single point with independent-particle optics, 2 runs (16 atoms, 400 k-points, spin-polarised): 39 s (1 k-point for the optics, 40 empty bands) and 8.8 min (58 empty bands) on 16 vCPUs (AMD EPYC).", "Together these used 2.7 vCPU-hours."]}}